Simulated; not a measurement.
{"formula": "Ca2ZnAl2", "space_group": "C2/m", "property": "electric field gradients and quadrupole couplings", "method": {"name": "r²SCAN", "program": "dft", "known_error": "In our tests on 74 crystals, 83 quadrupole couplings of various elements lay typically 10% from the measured ones, and within 25% four times in five, though small ones can be far off."}, "notes": ["The gradients are for atoms at rest. Vzz is the tensor's principal value of largest size. A coupling is the size of eQVzz/h, for the isotope's tabulated quadrupole moment Q (Stone, IAEA, INDC(NDS)-0833, 2021). A site's number counts its element's sites in the structure's order."], "caution": "Some of these results are doubtful; see the notes after them.", "values": {"sites": {"Ca1": {"Vzz_1e21_V_per_m2": 1.22, "asymmetry": 0.22, "isotope": "43Ca", "quadrupole_coupling_size_MHz": 1.2, "highest_NQR_line_MHz": 0.256}, "Ca2": {"Vzz_1e21_V_per_m2": 0.88, "asymmetry": 0.9, "isotope": "43Ca", "quadrupole_coupling_size_MHz": 0.864, "highest_NQR_line_MHz": 0.169}, "Zn": {"Vzz_1e21_V_per_m2": 3.45, "asymmetry": 0.03, "isotope": "67Zn", "quadrupole_coupling_size_MHz": 10.2, "highest_NQR_line_MHz": 3.05}, "Al1": {"Vzz_1e21_V_per_m2": 1.63, "asymmetry": 0.64, "Vzz_axis": "towards a neighbouring Zn", "isotope": "27Al", "quadrupole_coupling_size_MHz": 5.77, "highest_NQR_line_MHz": 1.62}, "Al2": {"Vzz_1e21_V_per_m2": 0.7, "asymmetry": 0.44, "Vzz_axis": "along b", "isotope": "27Al", "quadrupole_coupling_size_MHz": 2.47, "highest_NQR_line_MHz": 0.717}}}, "structure": {"cell": {"a": 10.937, "b": 4.529, "c": 11.02, "beta": 117.88}, "sites": [["Ca", "4i", 0.0128, 0, 0.3341], ["Ca", "4i", 0.1931, 0, 0.1079], ["Zn", "4i", 0.2748, 0, 0.6515], ["Al", "4i", 0.3554, 0, 0.4412], ["Al", "4i", 0.4929, 0, 0.1176]], "relaxed_in": "r²SCAN", "starting_structure": "a calculated one from the Alexandria database"}, "ground_state": {"method": "r²SCAN", "program": "dft", "energy_above_hull_meV_per_atom": 45, "magnetic_order": "none"}, "notes_on_the_results": {"notes": ["By Löwdin's projections, Al1's p orbital along the axis of Vzz holds 0.87 electrons, and the two across it 0.96 each on average; Al2's p orbital along the axis of Vzz holds 0.92 electrons, and the two across it 0.93 each on average. These counts move charge from anions to cations, so they compare only between sites with like neighbours, and to about 0.03 electron. In our tests an imbalance of under 0.2 electron followed the gradient poorly.", "At Ca1, Ca2 and Zn, a coarser mesh of k-points may change the gradient by up to a quarter, or by 0.04 × 10²¹ V/m² where it is small.", "Where the asymmetry is near 1, Vzz's sign and axis say little."]}, "run_times": {"this_property": ["r²SCAN single point with electric field gradients, 2 runs (10 atoms): 16 s (1,620 k-points) and 19 s (960 k-points) on 16 vCPUs (AMD EPYC).", "r²SCAN single point (10 atoms, 450 k-points): 14 s on 16 vCPUs (AMD EPYC).", "Together these used 13 vCPU-minutes."]}}